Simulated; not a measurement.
{"formula": "Hg3AsS4Br", "space_group": "P6_3mc", "property": "infrared spectrum", "method": {"name": "r²SCAN, from the harmonic vibrations at Γ and the Born charges", "program": "dft", "known_error": "In our tests of r²SCAN on 200 measured infrared and Raman lines of 41 crystals, half of the frequencies were within 1.6% and nine in ten within 7%, soft ones worst, but no intensity was compared with a measurement."}, "notes": ["By symmetry, the optical modes are 9E2, seen in Raman spectra alone; 6A1 + 8E1, seen in both Raman and infrared spectra; and 2A2 + 7B1 + 2B2, seen in neither.", "Only a few kinds of bond are examined in naming a mode's motion, so it may also stretch others.", "The lines are at their harmonic, transverse frequencies. Stability away from Γ wasn't calculated. Intensities are areas, averaged over directions and for a mole of the formula as it's written. A relative one has the largest as 100, and is null where symmetry forbids the line. Brackets give the direction of the field that is absorbed. Only the main shares of the kinetic energy are given.", "The values leave out spin–orbit coupling.", "The remaining notes are on the crystal's structure and ground state.", "The gap in r²SCAN is typically 20 to 30% too narrow, by our tests."], "values": {"infrared_active_lines": 14, "strongest_line_cm-1": 198, "its_intensity_km_per_mol": 801, "total_intensity_km_per_mol": 2147, "highest_polar_longitudinal_frequency_cm-1": 383, "lines": [{"frequency_cm-1": 21, "symmetry": "E2", "relative_intensity": null, "raman_active": true, "kinetic_energy": "Hg 94%"}, {"frequency_cm-1": 24, "symmetry": "B2", "relative_intensity": null, "raman_active": false, "kinetic_energy": "Hg 95%"}, {"frequency_cm-1": 25, "symmetry": "A2", "relative_intensity": null, "raman_active": false, "kinetic_energy": "Hg 95%"}, {"frequency_cm-1": 26, "symmetry": "E1 (⊥ c)", "relative_intensity": 3, "raman_active": true, "kinetic_energy": "Hg 97%"}, {"frequency_cm-1": 32, "symmetry": "E2", "relative_intensity": null, "raman_active": true, "kinetic_energy": "Hg 85%"}, {"frequency_cm-1": 43, "symmetry": "B1", "relative_intensity": null, "raman_active": false, "kinetic_energy": "Hg 74%"}, {"frequency_cm-1": 53, "symmetry": "E2", "relative_intensity": null, "raman_active": true, "kinetic_energy": "Hg 83%"}, {"frequency_cm-1": 55, "symmetry": "E1 (⊥ c)", "relative_intensity": 0, "raman_active": true, "kinetic_energy": "Hg 87%"}, {"frequency_cm-1": 63, "symmetry": "E2", "relative_intensity": null, "raman_active": true, "kinetic_energy": "Br 83%"}, {"frequency_cm-1": 66, "symmetry": "E1 (⊥ c)", "relative_intensity": 12, "raman_active": true, "kinetic_energy": "Br 86%"}, {"frequency_cm-1": 67, "symmetry": "A1 (∥ c)", "relative_intensity": 8, "raman_active": true, "kinetic_energy": "Hg 55%, As 19%"}, {"frequency_cm-1": 81, "symmetry": "B1", "relative_intensity": null, "raman_active": false, "kinetic_energy": "Hg 33%, As 32%, S 18%"}, {"frequency_cm-1": 88, "symmetry": "E1 (⊥ c)", "relative_intensity": 22, "raman_active": true, "kinetic_energy": "As 44%, S 28%, Hg 25%"}, {"frequency_cm-1": 90, "symmetry": "A1 (∥ c)", "relative_intensity": 1, "raman_active": true, "kinetic_energy": "Hg 66%, As 16%"}, {"frequency_cm-1": 91, "symmetry": "E2", "relative_intensity": null, "raman_active": true, "kinetic_energy": "As 43%, S 27%, Hg 17%"}, {"frequency_cm-1": 93, "symmetry": "B1", "relative_intensity": null, "raman_active": false, "kinetic_energy": "Hg 60%, As 20%"}, {"frequency_cm-1": 100, "symmetry": "A1 (∥ c)", "relative_intensity": 5, "raman_active": true, "kinetic_energy": "Br 69%, As 21%"}, {"frequency_cm-1": 114, "symmetry": "B1", "relative_intensity": null, "raman_active": false, "kinetic_energy": "Br 73%, Hg 20%"}, {"frequency_cm-1": 197, "symmetry": "E2", "relative_intensity": null, "raman_active": true, "kinetic_energy": "S 92%"}, {"frequency_cm-1": 198, "symmetry": "E1 (⊥ c)", "relative_intensity": 100, "raman_active": true, "kinetic_energy": "S 91%"}, {"frequency_cm-1": 224, "symmetry": "B2", "relative_intensity": null, "raman_active": false, "kinetic_energy": "S 95%"}, {"frequency_cm-1": 225, "symmetry": "A2", "relative_intensity": null, "raman_active": false, "kinetic_energy": "S 95%"}, {"frequency_cm-1": 255, "symmetry": "A1 (∥ c)", "relative_intensity": 0, "raman_active": true, "kinetic_energy": "S 97%"}, {"frequency_cm-1": 257, "symmetry": "B1", "relative_intensity": null, "raman_active": false, "kinetic_energy": "S 94%"}, {"frequency_cm-1": 259, "symmetry": "E2", "relative_intensity": null, "raman_active": true, "kinetic_energy": "S 88%"}, {"frequency_cm-1": 259, "symmetry": "E1 (⊥ c)", "relative_intensity": 44, "raman_active": true, "kinetic_energy": "S 85%"}, {"frequency_cm-1": 277, "symmetry": "A1 (∥ c)", "relative_intensity": 8, "raman_active": true, "kinetic_energy": "S 81%"}, {"frequency_cm-1": 278, "symmetry": "B1", "relative_intensity": null, "raman_active": false, "kinetic_energy": "S 85%"}, {"frequency_cm-1": 278, "symmetry": "E1 (⊥ c)", "relative_intensity": 2, "raman_active": true, "kinetic_energy": "S 99%"}, {"frequency_cm-1": 280, "symmetry": "E2", "relative_intensity": null, "raman_active": true, "kinetic_energy": "S 98%"}, {"frequency_cm-1": 312, "symmetry": "E2", "relative_intensity": null, "raman_active": true, "kinetic_energy": "S 68%, As 32%", "motion": "stretches As–S"}, {"frequency_cm-1": 316, "symmetry": "E1 (⊥ c)", "relative_intensity": 62, "raman_active": true, "kinetic_energy": "S 70%, As 30%", "motion": "stretches As–S"}, {"frequency_cm-1": 382, "symmetry": "A1 (∥ c)", "relative_intensity": 0, "raman_active": true, "kinetic_energy": "S 75%, As 25%", "motion": "stretches As–S"}, {"frequency_cm-1": 383, "symmetry": "B1", "relative_intensity": null, "raman_active": false, "kinetic_energy": "S 73%, As 27%", "motion": "stretches As–S"}]}, "structure": {"cell": {"a": 7.505, "c": 9.626}, "sites": [["Hg", "6c", 0.496, 0.504, 0], ["As", "2a", 0, 0, 0.0128], ["S", "2b", "1/3", "2/3", 0.1328], ["S", "6c", 0.1492, 0.8508, 0.3874], ["Br", "2b", "1/3", "2/3", 0.7174]], "relaxed_in": "r²SCAN", "starting_structure": "a measured one from the Crystallography Open Database"}, "ground_state": {"method": "r²SCAN", "program": "dft", "energy_above_hull_meV_per_atom": 8, "magnetic_order": "none"}, "notes_on_the_results": {"notes": ["The Born charges, as means over directions and each element's atoms, are 2.45 for Hg, 1.91 for As, −1.85 for S and −1.86 for Br. A line's dipole needn't follow from the mean Born charges, since their principal values run from 1.65 to 2.98 for Hg, from 0.36 to 2.68 for As and from −3.00 to −0.64 for S."]}, "run_times": {"this_property": ["r²SCAN DFPT Γ-point phonons, permittivity and Born charges with their ground state (18 atoms, 48 k-points, further k-points of its own for the field's response): 91 s on 16 vCPUs (AMD EPYC)."]}}